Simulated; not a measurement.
{"formula": "Zn(OH)F", "space_group": "Pnma", "property": "refractive index and optical absorption", "method": {"name": "r²SCAN by independent particles, moved to HSE06's gap, without excitons, local fields, phonons or spin–orbit coupling", "program": "dft", "known_error": "In our tests on 54 crystals with direct gaps over 1.2 eV, it missed the refractive index measured below the gap by 3% on average, while Abbe numbers were about a quarter too high, and absorption near the edge was often only half the measured."}, "notes": ["The remaining notes are on the crystal's structure and ground state.", "A real form can lie above another if it is made at high pressure or temperature. DFT can also misrank two forms, as r²SCAN puts rutile above anatase, and hcp Co above bcc.", "The gap in r²SCAN is typically 20 to 30% too narrow, by our tests."], "caution": "The crystal's structure or ground state is in some doubt; see the notes after the results.", "structure": {"cell": {"a": 10.312, "b": 3.127, "c": 4.63}, "sites": [["Zn", "4c", 0.1286, 0.25, 0.0153], ["O", "4c", 0.4462, 0.25, 0.29], ["H", "4c", 0.4213, 0.25, 0.0884], ["F", "4c", 0.3007, 0.25, 0.7811]], "relaxed_in": "r²SCAN", "starting_structure": "a measured one from the Crystallography Open Database"}, "values": {"refractive_index_at_long_wavelengths": 1.61, "electronic_permittivity": 2.58, "refractive_index_at_589_nm": 1.62, "refractive_index_at_589_nm_by_polarisation": {"along a": 1.63, "along b": 1.63, "along c": 1.61}, "birefringence_at_long_wavelengths": 0.018, "birefringence_at_589_nm": 0.022, "abbe_number": 65, "onset_of_direct_absorption_at_1_per_μm_eV": 5.25, "onset_above_band_gap_eV": 0.43, "onset_of_direct_absorption_at_10_per_μm_eV": 7.23, "direct_absorption_at_589_nm_per_μm": 0, "efficiency_of_an_ideal_solar_cell_0.5_μm_thick_by_direct_absorption_percent": 0.0}, "ground_state": {"method": "r²SCAN", "program": "dft", "energy_above_hull_meV_per_atom": 25, "magnetic_order": "none"}, "notes_on_the_results": {"notes": ["Every transition is moved up by 1.42 eV, which makes the least direct gap 4.82 eV, as in HSE06. That is also its band gap.", "The transition across r²SCAN's least direct gap, at Γ, is forbidden or nearly so: its Kane energy 2|p|²/m is under 0.01 eV. The first transition at that point whose mean Kane energy is 1 eV or more lies 1.64 eV higher.", "Direct absorption that is under 1 per μm, but can still matter in a thick piece, begins at the least direct gap of 4.82 eV.", "Some polarisation reaches 1 per μm at 4.93 eV, and at 6.33 eV all of them do, a spread of 1.39 eV. By axis, it is first reached at 5.68 eV along a, 4.93 eV along b and 6.33 eV along c.", "Up to 12 eV, the mean ε₂, smoothed, has a peak of 2.3 at 11.5 eV.", "The onsets share the error of HSE06's gap. In our tests on crystals other than halides to which it gave 4 to 6 eV, HSE06 missed 14 measured band gaps by 0.4 eV on average, nearly always too narrow, and 28 edges of absorption by as much, either way.", "The remaining notes are on the crystal's structure and ground state.", "The crystal lies 25 meV per atom above another structure of this formula, one built by analogy with a form of CdOHF, in space group P2_12_12_1."]}, "run_times": {"this_property": ["HSE06 single point with band energies (16 atoms, 32 k-points, bands at 2 k-points): 14 s on 16 vCPUs (AMD EPYC).", "r²SCAN single point with independent-particle optics, 2 runs (16 atoms, 112 k-points): 17 s (1 k-point for the optics, 23 empty bands) and 3.1 min (38 empty bands) on 4 vCPUs (AMD EPYC).", "Together these used 17 vCPU-minutes."]}}